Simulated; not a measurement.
{"formula": "La3S4", "space_group": "I-43d", "property": "the elastic constants, and the bulk, shear and Young's moduli", "method": {"name": "small strains, starting from the crystal as relaxed in BEEF-vdW", "program": "VASP 6.6.1", "run_in": "BEEF-vdW", "as_run": ["VASP strained the relaxed crystal, in BEEF-vdW."], "in_general": "The cell is strained slightly along each independent direction, its atoms are relaxed, and the elastic constants are read from the stresses, in the ground state's own method and magnetic order. The moduli are Hill's means for a dense polycrystal at 0 K. They say how a perfect crystal gives at first, and nothing of when it yields or breaks. Our DFT code, VASP or ABINIT gives the forces and stresses, and our own scripts fit the constants to them. Outside our DFT code they also relax the atoms, and they correct VASP's stress for its cutoff.", "caveats": ["The ground state's runs didn't search the filling of the open d or f shell, so a state of lower energy, perhaps with a gap, may have been missed."]}, "notes": ["VASP strained the relaxed crystal, in BEEF-vdW."], "caution": "Some of these results are doubtful; see the notes after them.", "structure": {"cell": {"a": 8.799}, "sites": [["La", "12a", 0.375, 0, 0.25], ["S", "16c", 0.0737, 0.0737, 0.0737]], "relaxed_in": "BEEF-vdW", "starting_structure": "a measured one from the Crystallography Open Database"}, "values": {"bulk_modulus_in_GPa": 70, "shear_modulus_in_GPa": 28, "Young's_modulus_in_GPa": 73}, "notes_on_the_results": {"notes": ["Elastic constants in GPa (atoms relaxed under strains of about 2%): C₁₁ = 108, C₁₂ = 50.6, C₄₄ = 27.0.", "A polycrystal, by Hill's mean: bulk modulus 69.7 GPa, shear modulus 27.7 GPa, Young's modulus 73.3 GPa, Poisson's ratio 0.32.", "A strain moves atoms by up to 0.07 Å, so a constant may depend on the strain's size."]}, "run_times": {"this_calculation": ["The learned potential PET-OMat, finite-difference Hessian to precondition DFT's relaxation, 3 runs (14 atoms): 14 s each on 4 vCPUs (AMD EPYC), summing to 42 s.", "VASP, BEEF-vdW relaxation in a fixed cell for the elastic constants, 3 runs (14 atoms, 8×8×8 k-mesh, spin-polarised): from 14 min (2 steps) to 65 min (4 steps) on 16 vCPUs (AMD EPYC), summing to 2.3 h.", "VASP, BEEF-vdW single point for the elastic constants (14 atoms, 8×8×8 k-mesh, spin-polarised): 11 min on 16 vCPUs (AMD EPYC).", "Together these used 40 vCPU-hours."]}}